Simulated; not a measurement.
{"material": "amorphous Si₅₄Mg₂₉La₁₁K₆ oxide", "nominal_atomic_percent": {"K": 2.34, "La": 4.29, "Mg": 11.31, "O": 61.01, "Si": 21.05}, "how_its_cells_were_made": "The learned potential PET-MAD-S 1.6 cooled 6 melts of about 99 atoms (starting temperature 3400 to 4100 K) at 76 to 90 K/ps, with its pressure corrected to DFT's, to 45% of their starting temperature, and then to 300 K in a few ps. VASP, in r²SCAN+rVV10 without spin, then relaxed each glass's atoms and volume at 0 K. Springs kept the hot anions from pairing. So fast a quench leaves more disorder than a real glass has, and the composition may really crystallise or unmix.", "cell": "Number 6 of 6. One cell's values scatter about the glass's.", "atoms_in_the_cell": {"K": 3, "La": 5, "Mg": 11, "O": 60, "Si": 20}, "structure": {"method": "A learned potential's quench, last relaxed in r²SCAN+rVV10 by our DFT code.", "cubic_cell_side_angstrom": 10.954, "positions_angstrom": {"K": [[2.46, 3.41, 0.95], [0.4, 0.01, 10.24], [9.07, 6.85, 0.21]], "La": [[7.15, 8.42, 4.91], [6.13, 9.37, 1.08], [3.47, 6.99, 3.82], [10.01, 4.33, 2.57], [2.94, 10.45, 6.94]], "Mg": [[6.54, 1.74, 8.97], [8.39, 1.46, 10.94], [8.38, 10.81, 7.37], [5.96, 9.36, 8.72], [9.71, 2.42, 8.05], [8.33, 1.67, 4.49], [1.41, 6.58, 0.56], [4.45, 3.58, 8.22], [4.36, 10.9, 3.61], [2.77, 8.71, 9.79], [1.54, 2.95, 7.78]], "O": [[3.25, 2.89, 6.72], [7.32, 8.33, 9.77], [9.52, 3.21, 4.56], [4.56, 1.77, 8.86], [5.67, 5.21, 3.34], [5.24, 7.18, 5.74], [6.55, 1.98, 0.08], [7.88, 6.23, 8.22], [0.15, 4.9, 0.14], [5.95, 7.65, 2.96], [7.81, 9.58, 3.0], [0.18, 2.67, 9.45], [5.01, 3.15, 1.91], [3.95, 1.37, 0.42], [1.41, 6.13, 4.58], [2.6, 4.18, 8.9], [5.19, 10.1, 5.27], [0.07, 6.6, 2.05], [1.06, 0.95, 7.26], [10.34, 9.87, 6.79], [4.37, 5.6, 9.91], [9.52, 1.27, 6.4], [7.7, 8.75, 7.26], [4.34, 8.63, 7.98], [9.71, 0.58, 2.97], [1.33, 9.12, 8.35], [9.77, 8.14, 8.74], [10.15, 9.07, 2.01], [9.52, 2.93, 0.64], [6.01, 6.19, 0.86], [8.11, 5.97, 2.49], [6.31, 0.04, 7.61], [3.29, 6.21, 1.38], [5.46, 1.75, 5.91], [10.94, 3.63, 6.86], [3.52, 6.16, 7.48], [2.04, 6.79, 9.67], [8.51, 10.65, 0.74], [6.47, 3.82, 8.5], [1.49, 8.52, 3.15], [8.47, 1.18, 8.95], [9.04, 4.21, 9.36], [1.75, 8.85, 0.58], [4.47, 8.09, 10.84], [9.86, 5.57, 5.31], [2.94, 8.29, 5.85], [3.25, 1.0, 4.81], [5.47, 10.61, 10.14], [0.53, 0.34, 4.74], [0.65, 2.48, 2.85], [5.63, 0.54, 2.21], [10.26, 7.83, 4.36], [0.23, 7.29, 6.76], [6.96, 2.8, 3.68], [8.42, 3.96, 6.87], [1.36, 0.02, 2.22], [4.31, 3.44, 4.36], [3.67, 9.5, 2.45], [7.56, 0.06, 5.39], [2.95, 10.71, 9.42]], "Si": [[5.61, 3.57, 3.37], [10.88, 0.44, 6.25], [0.41, 0.95, 3.21], [7.85, 4.6, 8.28], [2.12, 9.52, 1.99], [9.76, 4.06, 5.89], [0.1, 6.68, 5.28], [3.96, 2.3, 5.44], [6.54, 6.22, 2.41], [9.02, 10.24, 2.2], [10.92, 7.96, 2.89], [5.39, 1.75, 1.16], [2.99, 5.72, 8.98], [6.09, 0.27, 6.02], [4.18, 0.63, 9.93], [0.0, 8.58, 7.68], [4.06, 7.55, 6.79], [10.3, 3.71, 10.38], [4.49, 6.53, 0.29], [8.16, 7.82, 8.5]]}}, "density": {"method": "The volume that VASP's r²SCAN+rVV10 gave after the learned potential's quench.", "known_error": "It was 4% from the measured density (root mean square) in 45 oxide glasses and dense films.", "g_per_cm3": 3.29}, "thermal_conductivity": {"method": "Calculated by the harmonic theory of Allen and Feldman, in r²SCAN+rVV10 without spin, by our plane-wave PAW DFT code. That relaxed the cell's atoms again at its volume, to 0.003 eV/Å, and found its force constants by perturbation theory, at 500 eV and Γ. They were interpolated to 4×4×4 wavevectors, with the long-ranged forces of the Born charges. A mode's diffusivity sums its couplings to the others by the heat flux, and we gave that sum's delta function a Gaussian's standard deviation of 1.3 meV, which is four spacings of the lower half of the modes. The modes have Bose–Einstein statistics, and the structure is frozen at every temperature. Anharmonicity, the long free paths of sound waves, any electrons' heat and a film's interfaces are left out.", "known_error": "It usually reads low, and it failed its check on films. For about 55 bulk oxide glasses at room temperature, it gave a median 0.8 of the measured value, and 0.65 to 1.1 for eight in ten. About a quarter of those were measured as diffusivities, which we multiplied by our own heat capacities. For 19 oxide and nitride films the median was 0.8 too, but that range was 0.5 to 1.6, and it predicted the changes between one laboratory's films no better than assuming none. In–Zn and In–Ga–Zn oxides read 0.45 to 0.75, and no oxide of Hf or Zr could be checked. Other temperatures are nearly unchecked, and the cold values can be much lower still, as Si₃N₄'s was at 100 K.", "at_300_k_w_per_m_k": 0.782, "along_x_y_and_z_at_300_k_w_per_m_k": [0.709, 0.798, 0.839], "by_temperature_w_per_m_k": {"100 K": 0.385, "150 K": 0.541, "200 K": 0.65, "250 K": 0.726, "300 K": 0.782, "400 K": 0.856, "500 K": 0.901, "600 K": 0.93}}, "dielectric_response": {"method": "Perturbation theory in r²SCAN+rVV10 by our DFT code, on a shifted 2×2×2 mesh, with the ions' part from the harmonic modes at Γ. One soft mode can dominate that part in a cell.", "known_error": "These weren't themselves checked against measurements. In 356 oxide cells both constants were a median 2% above those of a method in VASP, whose static constant erred by about 25% against measured oxides. That one was 1.6 to 1.8 times too high for five of nine films with much La or Zr, and only 0.4 to 0.6 of the four highest measured constants, those of Nb₂O₅, SrTa₂O₆, LaLuO₃ and a bismuth borate.", "electronic_dielectric_constant": 2.7, "static_dielectric_constant": 8.46, "mean_born_charges_e": {"K": 1.22, "La": 3.91, "Mg": 2.03, "O": -1.78, "Si": 3.08}}, "run_times": ["r²SCAN+rVV10 relaxation, perturbation theory with a field and Allen–Feldman sums in our DFT code (99 atoms): 453 s on 16 vCPUs (AMD EPYC)."]}